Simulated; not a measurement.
{"defect": "Si in place of Al", "place": "1.0 Å into the amorphous Al₂O₃ from interface 2, amorphous Al₂O₃ over amorphous SiO₂", "stack": "amorphous Al₂O₃ on amorphous SiO₂", "series": ["Si on the Al site of amorphous Al₂O₃ in a stack of amorphous Al₂O₃ on amorphous SiO₂, by its depth at interface 2, amorphous Al₂O₃ over amorphous SiO₂"], "model": "The clean cell has 235 atoms and is 11.0 × 11.0 Å in the plane. It repeats 11 Å of amorphous Al₂O₃ and 13 Å of amorphous SiO₂, with no vacuum. The periodic stack has 11 Å of amorphous Al₂O₃ and 13 Å of amorphous SiO₂, with two abrupt interfaces and no hydrogen. Both glasses were melted and quenched together, with walls to keep their cations from mixing, on the learned potential NEP89, and then annealed on the learned potential PET-MAD, while a restraint kept the layers from polarising along the normal. This one was chosen from 8 that r²SCAN relaxed, by their energies, gaps, built-in fields and odd coordinations. r²SCAN aged it by keeping whichever of 140 local disturbances lowered it, and relaxed its atoms and its period at a fixed area. It is one model of many possible local structures.", "method": "Plane-wave PAW DFT in our DFT code, with waves that fade out about a cutoff of 510 eV and end at 561, the one k-point (¼, ¼, ¼) and 0.01 eV of Gaussian smearing. The meta-GGA r²SCAN and the screened hybrid HSE06 each relaxed all the atoms, at a fixed lattice. The learned potential PET-MAD, which knows no charge, relaxed 48 starts near this site and proposed 12 forms. Rough neutral single points, and then the relaxed states' orbitals, suggested which charges could be stable with the Fermi level between about -0.5 and 7.0 eV on HSE06's scale below. No charge past ±4 was tried, nor past ±2 in a cell that differs from the clean one only by an O atom or an added H. r²SCAN relaxed the likeliest forms, and some that were built by rule, with the charge +1 or 0. In each charge that it held, it also relaxed any new form among the lowest two that another learned potential found from those forms and 32 or more distortions. That search had two rounds, whose starts and forms are counted together, repeats included. The second had more and other distortions, and handed up to twice as many forms to r²SCAN. HSE06 relaxed the lowest of them and further starts, with the charge +1, 0 or −1. Each charge's lowest state was then solved again, in every functional, with a free spin and a search for lower electronic states. A charge counts only if it stays at the defect. Its periodic images are removed by this study's own solution of Komsa and Pasquarello's model, with a Gaussian charge and a fitted dipole between layers of calculated permittivity, lined up at the far atoms. As a check, HSE06 relaxed each state again in a cell of twice the area, without that search. A layer's band edges are calculated apart, in the same functional on a k-mesh, and lined up by the potential at its inner atoms. They are the bulk material's, and lack a thin layer's confinement, though a monolayer's are those of the lone sheet. A crystal's have r²SCAN's shift from spin–orbit coupling, which nothing else has, and a glass's lie in the tails of its bands. No energy has vibrations or temperature.", "known_errors": "Against 10 measured levels of dangling bonds at Si and SiC under SiO₂, HSE06 was 0.58 eV off on average (28% of the gap). That failed our check, as it did no better between like cases than predicting no change. On Si its +1/0 levels were on average 0.31 eV too low (28%), and its 0/−1 levels 0.13 eV too high (12%). On SiC those of a C adatom over a second-layer C, which may not be the measured centre, were 2.01 eV too high (62%). Against 46 measured levels of main-group defects in bulk crystals, placed in the middle of such stacks' channels, HSE06 gave a value for 43, and was 0.13 eV off on average (7% of the gap). That missed our marks, but beat predicting no change between like cases. Against 24 measured levels of transition metals placed likewise, HSE06 was 0.18 eV off on average (13% of the gap). That passed our check. Against 9 measured levels in insulators, which are less surely assigned, HSE06 gave a value for 7, and was 0.54 eV off on average (8% of the insulator's calculated gap), mostly too low. That missed our marks, but beat predicting no change between like cases. Against 36 measured valence offsets at insulators, HSE06 was 0.73 eV off on average (36% of their size), mostly too low. That missed our marks, but beat predicting no change between like cases. HSE06's isotropic hyperfine couplings were a median of 22% from 9 measured ones. That missed our marks, but beat predicting no change between like cases. A 4×4 k-mesh moved r²SCAN's formation energies of seven defects by up to 0.03 eV (about 1%) in a stack on Si that is 12 Å wide, and a Si vacancy's by 0.18 eV (about 5%) in one of 11 Å. The search for forms had one round unless the method says two, and it can miss a lower one, above all in a glass. After one round, a harder search put some charge over 0.1 eV lower in r²SCAN in 18 of 70 random defects, by 0.55 eV on average (19% of those formation energies) and up to 1.3. After two, a third round did so in 8 of 50 others, by 0.47 eV on average (23% of those formation energies) and up to 1.0. A state with fewer than two unpaired electrons had our DFT code's light search for lower electronic states, and its standard one lowered none of 180 such states. In 139 defects, VASP's r²SCAN levels on the same structures differed by 0.02 eV on average (0.8% of the first layer's HSE06 gap).", "notes": ["A level within about 1 eV of an edge of amorphous Al₂O₃ may be that of a carrier which the glass traps by itself, beside the defect.", "At a level outside the gap of amorphous Al₂O₃, one of the two charges would in time give its carrier to those bands. It stays at the defect here, since this thin cell's gap is wider or its own atoms hold it."], "conventions": "Edges, levels and orbitals count from each functional's own valence edge of amorphous Al₂O₃, where that layer comes nearest to the defect. A formation energy has the Fermi level there, and exchanges atoms with Si and fcc Al. A solid element has its r²SCAN structure, a dense k-mesh, and no spin unless it's Cr, Mn, Fe, Co or Ni. A hybrid's energy for a metal is a doubtful zero, as the program often warned there of an unstable state, and its search lowered Co and Ni by 0.1 to 0.3 eV an atom. Atoms keep their numbers in the clean stack. The near atoms' places count from the defect's centre, with z across the layers. Each is at its periodic image nearest that, so a bond may cross the cell's edge. An IAO charge is an atom's charge in our DFT code's intrinsic atomic orbitals. A distortion includes any shift of whole layers against each other, which so small a cell can exaggerate.", "the_site_in_the_clean_stack_in_HSE06": {"atoms": [{"atom": "Al1", "bonds_angstrom": ["O 1.698", "O 1.749", "O 1.762", "O 1.816"], "bond_angles_degrees": [102.9, 103.5, 103.6, 106.4, 118.1, 120.7], "iao_charge": 1.36}]}, "band_edges_eV": {"HSE06": {"amorphous Al₂O₃": {"valence": 0.0, "conduction": 5.44}, "amorphous SiO₂": {"valence": -0.48, "conduction": 6.99}}, "HISS": {"amorphous Al₂O₃": {"valence": 0.0, "conduction": 6.51}, "amorphous SiO₂": {"valence": -0.54, "conduction": 8.0}}, "TASK": {"amorphous Al₂O₃": {"valence": 0.0, "conduction": 6.12}, "amorphous SiO₂": {"valence": -0.61, "conduction": 7.89}}, "r²SCAN": {"amorphous Al₂O₃": {"valence": 0.0, "conduction": 4.37}, "amorphous SiO₂": {"valence": -0.47, "conduction": 5.89}}}, "lowest held charges as the Fermi level rises through the gap of amorphous Al₂O₃": {"HSE06": ["+1"], "HISS": ["+1", "−1"], "TASK": ["+1", "−1"], "r²SCAN": ["+1"]}, "charge_transition_levels": [{"charges": "+1/0", "eV": {"HSE06": 5.83, "HISS": 6.7, "TASK": 5.69}, "against amorphous Al₂O₃": {"over the conduction edge": ["HSE06", "HISS"], "in the gap": ["TASK"]}, "in_HSE06": {"both_charges_can_be_the_lowest": false, "mass_weighted_distortion_angstrom_root_u": 10.5, "note": "The two charges differ in their bonds, so the distortion and any relaxation energy include that rebonding, which may have a barrier.", "note_on_the_distortion": "Its largest move is Al37's, about 5 Å from the defect, and may be a rearrangement of the stack's own. The atoms within 5 Å of the defect give 6.9 Å√u.", "from the edges of amorphous Al₂O₃, eV": {"over_valence": 5.83, "under_conduction": -0.4}, "from the edges of amorphous SiO₂, eV": {"over_valence": 6.32, "under_conduction": 1.16}, "at the fixed atoms of charge 0": {"vertical_level_eV": 2.73, "relaxation_energy_eV": 3.1}, "eV in a cell of twice the area": 5.8}}, {"charges": "+1/−1", "eV": {"HSE06": 5.47, "HISS": 6.33, "TASK": 5.23}, "against amorphous Al₂O₃": {"over the conduction edge": ["HSE06"], "in the gap": ["HISS", "TASK"]}, "in_HSE06": {"both_charges_can_be_the_lowest": true, "mass_weighted_distortion_angstrom_root_u": 12.1, "note": "The two charges differ in their bonds, so the distortion and any relaxation energy include that rebonding, which may have a barrier.", "from the edges of amorphous Al₂O₃, eV": {"over_valence": 5.47, "under_conduction": -0.04}, "from the edges of amorphous SiO₂, eV": {"over_valence": 5.96, "under_conduction": 1.51}, "eV in a cell of twice the area": 5.41}}, {"charges": "0/−1", "eV": {"HSE06": 5.11, "HISS": 5.97, "TASK": 4.77}, "against amorphous Al₂O₃": {"in the gap": ["HSE06", "HISS", "TASK"]}, "in_HSE06": {"both_charges_can_be_the_lowest": false, "mass_weighted_distortion_angstrom_root_u": 3.0, "from the edges of amorphous Al₂O₃, eV": {"over_valence": 5.11, "under_conduction": 0.32}, "from the edges of amorphous SiO₂, eV": {"over_valence": 5.6, "under_conduction": 1.87}, "at the fixed atoms of charge −1": {"vertical_level_eV": 3.17, "relaxation_energy_eV": 1.94}, "eV in a cell of twice the area": 5.01}}], "U = E(q+1) + E(q−1) − 2E(q), in eV, by q": {"0": {"HSE06": -0.72, "HISS": -0.74, "TASK": -0.92}}, "charge_states": [{"charge": "+1", "formation_energy_eV": {"HSE06": -2.14, "HISS": -2.74, "r²SCAN": -1.19}, "in_HSE06": {"net_spin_moment_mu_B": 0, "atoms": [{"atom": "Si236", "bonds_angstrom": {"O74": 1.582, "O185": 1.627, "O204": 1.634, "O90": 1.686}, "bond_angles_degrees": [104.9, 105.1, 107.2, 109.5, 114.6, 115.0], "iao_charge": 1.8}], "new_bonds_angstrom": {"O74–Si236": 1.58, "O90–Si236": 1.69, "O185–Si236": 1.63, "O204–Si236": 1.63}, "largest_move_of_a_host_atom_angstrom": {"within 5 Å": 0.19, "beyond": 0.15}, "included_correction_for_periodic_images_eV": 0.14, "near_atoms_angstrom": {"Si236": [0.22, 0.0, -0.08], "O74": [-0.86, -1.13, 0.18], "O185": [0.62, 0.7, 1.33], "O204": [-0.28, 1.23, -1.04], "O90": [1.62, -0.77, -0.6], "Si163": [-1.41, 2.3, -0.6], "Al40": [-1.8, -1.53, 1.58], "O120": [-2.66, 1.5, 0.11], "Al29": [0.01, 2.35, 1.98], "Al3": [1.61, -2.6, -0.27], "Al41": [2.23, 0.89, 2.21], "Al48": [3.17, 0.14, -0.88], "O180": [-0.65, -1.42, 2.91], "O111": [-0.72, 3.19, 0.58], "O217": [-1.53, 1.57, 2.63], "O67": [3.32, 0.87, 0.76], "O76": [-1.62, -2.47, -2.64]}}, "change of HSE06's formation energy in a cell of twice the area, eV": 0.0, "higher_forms_without_the_electronic_search": {"HSE06": [{"eV_higher": 0.08, "net_spin_moment_mu_B": 0, "new_bonds_angstrom": {"Al27–O67": 1.97, "Al41–O92": 1.93, "O74–Si236": 1.58, "O90–Si236": 1.68, "O185–Si236": 1.63, "O204–Si236": 1.64}, "broken_bonds_angstrom": {"Al41–O67": 2.52}}], "r²SCAN": [{"eV_higher": 0.04, "net_spin_moment_mu_B": 0, "new_bonds_angstrom": {"Al27–O67": 1.96, "Al41–O92": 1.93, "O74–Si236": 1.58, "O90–Si236": 1.68, "O185–Si236": 1.63, "O204–Si236": 1.64}, "broken_bonds_angstrom": {"Al41–O67": 2.55}}, {"eV_higher": 1.58, "net_spin_moment_mu_B": 0, "new_bonds_angstrom": {"Al5–O89": 2.2, "Al17–O190": 2.0, "O74–Si236": 1.59, "O84–Si163": 1.64, "O120–Si236": 1.71, "O185–Si236": 1.65, "O204–Si236": 1.66}, "broken_bonds_angstrom": {"O120–Si163": 2.7}}]}}, {"charge": "0", "formation_energy_eV": {"HSE06": 3.7, "HISS": 3.97}, "in_HSE06": {"net_spin_moment_mu_B": 1, "atoms": [{"atom": "Si236", "bonds_angstrom": {"O185": 1.664, "O204": 1.689, "O74": 1.695, "O90": 1.765}, "bond_angles_degrees": [85.2, 99.7, 103.4, 106.3, 112.5, 138.1], "iao_charge": 1.51}, {"atom": "Al37", "bonds_angstrom": {"O101": 1.715, "O221": 1.828, "O99": 1.845, "O100": 1.95, "O190": 2.109}, "iao_charge": 1.36, "iao_charge_in_the_clean_stack": 1.35}, {"atom": "O197", "bonds_angstrom": {"Si155": 1.625, "Al27": 1.715}, "bond_angles_degrees": [164.6], "iao_charge": -0.94, "iao_charge_in_the_clean_stack": -0.89}], "new_bonds_angstrom": {"Al3–O74": 1.9, "Al37–O190": 2.11, "O74–Si236": 1.7, "O90–Si236": 1.77, "O185–Si236": 1.66, "O204–Si236": 1.69}, "broken_bonds_angstrom": {"Al37–O197": 3.29}, "largest_move_of_a_host_atom_angstrom": {"within 5 Å": 0.62, "beyond": 0.81}, "hirshfeld_spins": {"Si236": 0.31, "Al40": 0.18, "O74": 0.14, "O204": 0.07}, "hyperfine_couplings_MHz": [{"atom": "Si236", "isotope": "Si-29", "isotropic": -398.0, "principal_values": [-450.7, -372.3, -370.8]}, {"atom": "Al40", "isotope": "Al-27", "isotropic": 207.7, "principal_values": [194.6, 195.2, 233.4]}, {"atom": "O74", "isotope": "O-17", "isotropic": -176.4, "principal_values": [-216.6, -156.8, -155.6]}, {"atom": "O185", "isotope": "O-17", "isotropic": -77.4, "principal_values": [-91.8, -70.4, -69.9]}], "localised_orbitals": [{"eV": 3.72, "spin": "up", "filling": 1.0, "share_on_the_near_atoms": 0.89, "largest_shares": {"Si236": 0.3, "Al40": 0.17, "O74": 0.14, "O204": 0.08}}], "included_correction_for_periodic_images_eV": 0.0, "near_atoms_angstrom": {"Si236": [0.0, 0.0, 0.0], "O185": [0.6, 0.75, 1.36], "O204": [-0.42, 1.23, -1.08], "O74": [-0.4, -1.62, 0.28], "O90": [1.5, -0.64, -0.67], "Al40": [-1.75, -1.41, 1.51], "Al3": [1.31, -2.37, -0.05], "Si163": [-1.51, 2.34, -0.61], "Al29": [0.0, 2.39, 1.94], "O120": [-2.78, 1.61, 0.1], "Al41": [2.24, 0.94, 2.14], "Al48": [3.12, 0.1, -0.92], "O180": [-0.71, -1.39, 2.97], "O111": [-0.78, 3.22, 0.57], "O67": [3.28, 0.7, 0.75], "O217": [-1.57, 1.66, 2.63], "O76": [-1.16, -2.38, -2.28], "O190": [0.89, -3.55, -1.3], "O99": [3.02, -3.02, -0.32], "Al27": [3.06, 3.71, 0.82], "O197": [3.77, 3.27, -0.67], "Si155": [4.18, 2.5, -2.05], "Al37": [2.67, -4.66, -1.08], "O221": [2.5, 5.4, 0.48], "O101": [2.21, -5.44, -2.53], "O100": [4.59, -4.84, -0.8]}}, "change of HSE06's formation energy in a cell of twice the area, eV": -0.03}, {"charge": "−1", "formation_energy_eV": {"HSE06": 8.81, "HISS": 9.93}, "in_HSE06": {"net_spin_moment_mu_B": 0, "atoms": [{"atom": "Si236", "bonds_angstrom": {"O185": 1.725, "O74": 1.764, "O204": 1.778, "O90": 1.945}, "bond_angles_degrees": [78.5, 91.8, 94.2, 99.8, 111.7, 147.7], "iao_charge": 1.22}, {"atom": "Al37", "bonds_angstrom": {"O101": 1.725, "O221": 1.83, "O99": 1.835, "O100": 1.979, "O190": 2.04}, "iao_charge": 1.35, "iao_charge_in_the_clean_stack": 1.35}, {"atom": "O197", "bonds_angstrom": {"Si155": 1.622, "Al27": 1.715}, "bond_angles_degrees": [164.2], "iao_charge": -0.94, "iao_charge_in_the_clean_stack": -0.89}], "new_bonds_angstrom": {"Al3–O74": 1.79, "Al37–O190": 2.04, "O74–Si236": 1.76, "O90–Si236": 1.94, "O185–Si236": 1.72, "O204–Si236": 1.78}, "broken_bonds_angstrom": {"Al37–O197": 3.3}, "largest_move_of_a_host_atom_angstrom": {"within 5 Å": 0.84, "beyond": 0.9}, "localised_orbitals": [{"eV": 4.04, "spin": "both", "filling": 1.0, "share_on_the_near_atoms": 0.89, "largest_shares": {"Si236": 0.33, "Al40": 0.2, "O74": 0.14, "O204": 0.07}}], "included_correction_for_periodic_images_eV": 0.15, "near_atoms_angstrom": {"Si236": [-0.21, -0.08, 0.09], "O185": [0.6, 0.76, 1.36], "O204": [-0.42, 1.24, -1.07], "O90": [1.47, -0.68, -0.68], "O74": [-0.28, -1.82, 0.4], "Al40": [-1.74, -1.34, 1.44], "Al3": [1.37, -2.37, -0.02], "Si163": [-1.5, 2.33, -0.61], "Al29": [0.0, 2.38, 1.93], "Al48": [3.05, 0.1, -0.91], "Al41": [2.21, 0.93, 2.13], "O120": [-2.8, 1.66, 0.11], "O111": [-0.78, 3.23, 0.58], "O180": [-0.74, -1.42, 2.99], "O76": [-1.12, -2.36, -2.2], "O67": [3.27, 0.72, 0.75], "O217": [-1.59, 1.67, 2.65], "O190": [0.97, -3.58, -1.3], "O99": [3.08, -3.04, -0.32], "Al27": [3.07, 3.69, 0.81], "O197": [3.78, 3.25, -0.69], "Si155": [4.18, 2.47, -2.06], "Al37": [2.68, -4.66, -1.08], "O221": [2.51, 5.37, 0.47], "O101": [2.24, -5.46, -2.54], "O100": [4.63, -4.88, -0.8]}}, "change of HSE06's formation energy in a cell of twice the area, eV": -0.13}], "to_add_to_HSE06's_formation_energies_eV": {"with Al from amorphous Al₂O₃ that is in equilibrium with the element O": -7.49, "with Si from amorphous SiO₂ that is in equilibrium with the element O": 8.58}, "charges_tried_and_not_held": {"r²SCAN": {"0": "an electron lay in the stack's own empty states, wholly or in part"}}, "agreement_of_the_functionals": {"formation_energies_of_one_sign": "3 of 3"}, "run_times": ["r²SCAN relaxation in our DFT code (235 atoms): 40 s on 16 vCPUs (AMD EPYC).", "search of the defect's forms with the learned potential PET-MAD, 2 runs (235 atoms): 257 to 278 s each on 16 vCPUs (AMD EPYC).", "r²SCAN single point with a search for lower states in our DFT code (235 atoms): 67 s on 16 vCPUs (AMD EPYC).", "r²SCAN rough single points on the proposed forms in our DFT code, 2 runs (235 atoms): 48 to 87 s each on 16 vCPUs (AMD EPYC 9755).", "r²SCAN relaxation in our DFT code, 8 runs (235 atoms): 10 to 13 s each on one H100.", "relaxations with a learned potential, and not DFT, 2 runs (235 atoms): 10 to 18 s each on one shared H100.", "r²SCAN single point with a search for lower states in our DFT code (235 atoms): 10 s on one H100.", "HSE06 relaxation in our DFT code, 2 runs (235 to 470 atoms): 16 to 18 s each on one H200.", "HSE06 single point with a search for lower states in our DFT code (235 atoms): 25 s on one H200.", "HSE06 relaxation in our DFT code, 7 runs (235 to 470 atoms): 13 to 54 s each on one H100.", "HSE06 single point with a search for lower states in our DFT code, 5 runs (235 atoms): 25 to 30 s each on one H100.", "HISS single point with a search for lower states in our DFT code, 3 runs (235 atoms): 37 to 38 s each on one H100.", "HISS single point with a search for lower states in our DFT code (235 atoms): 36 s on one H200.", "TASK single point with a search for lower states in our DFT code, 3 runs (235 atoms): 10 to 11 s each on one H100.", "TASK single point with a search for lower states in our DFT code (235 atoms): 71 s on 16 vCPUs (AMD EPYC)."]}